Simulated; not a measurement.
{"property": "core-level binding energies and their shifts (XPS)", "surface": "amorphous Al₂O₃ with 7.2 OH per nm²", "species": "AcOH (acetic acid), adsorbed whole. 1 of its O is bonded to 1 Al of the surface. It donates 1 hydrogen bond.", "structure_from": "r²SCAN+rVV10 in our DFT code relaxed it, after a search with a learned potential. It's the lowest structure found in which the adsorbate stays whole, and its reactions, which may lead lower, weren't searched for. In that functional it lies at -1.43 eV from the clean slab and the free adsorbate.", "series": ["Core levels after adsorption of the carboxylic acids, RCOOH, on amorphous Al₂O₃ with 7.2 OH per nm², changing the group R", "Core levels after adsorption of AcOH on hydroxylated amorphous oxides, changing the oxide", "Core levels after adsorption of AcOH on hydroxylated Al₂O₃, changing its form and face", "Core levels after adsorption of AcOH on amorphous Al₂O₃, changing how the surface is ended"], "slab": "The slab was cut from a glass that the learned potential PET-MAD-S 1.6 quenched from the melt, and that r²SCAN+rVV10 relaxed to zero stress. Its lower part is held, and carries three split water molecules. That potential placed the water, and annealed the slab, and r²SCAN+rVV10 then chose among several forms. Here its cell has 36 Al, 63 O, 18 H and 2 C in all, on 1.11 nm², which makes 0.90 of the added species per nm². This is one patch of 1.1 nm² of one glass, whose sites differ from each other and from other patches'. The clean face is metastable, as a rearranged form of a slab of 111 atoms lies about 1.0 eV lower in r²SCAN+rVV10.", "definition": "A binding energy is the energy that takes one electron out of that atom's core shell, with the other electrons relaxed and the nuclei held, as in the main line of an X-ray photoelectron spectrum (XPS). It counts from the clean face's vacuum level, with the substrate's own lines held where they are on the clean face, as spectra are aligned in practice. A measured spectrum counts from the sample's Fermi level, and so lies several eV lower, so it's the distances between the lines here, the substrate's included, that compare with one. A shift is this line less the other, so that a positive one is a higher binding energy. Its initial-state part is the change in the depth of the shell's Kohn–Sham level without a hole, and its final-state part is the rest, which is negative where the hole is better screened. Satellites, multiplets and vibrations are left out.", "method": "Plane-wave PAW DFT in VASP 6.6.1, in r²SCAN, HSE06 and PBEsol, all on that one structure, with a cutoff of 450 eV, real-space projectors, Gaussian smearing of 0.05 eV, the Γ point, and the Coulomb kernel cut off across the vacuum. The PAW files are Al_GW, O, H and C. Each energy is the difference of two self-consistent total energies, with and without the hole (ΔSCF). The hole is spherical and has no spin, and the rest of the core is frozen. The runs have no spin. The electron leaves the slab. Our own classical correction turns the thin slab, with a hole in every cell, into a thick solid with one hole. It treats the hole as a charge in a layered dielectric (after Komsa and Pasquarello, Phys. Rev. Lett. 110, 095505, 2013), whose permittivity is the slab's own answer to a field in r²SCAN. With a hole the bands' fillings are held, with few or no empty bands, so VASP's warnings of too few bands and of their order are expected. The energy is minimised until a step gains under 3 meV, or for at most 16 steps (twice, if those still gain over 30), in PBEsol from the ground state's orbitals, and then in each other functional from the last one's. That aims at the state which grows out of the ground state, though where the hole pulls an empty level down, electrons can drift into it. Charges are Bader's, from critic2, and count the hole's own. They're only a rough guide to a shift, since a hole makes its atom's basin swell, and the border between two atoms of one element moves easily. So a species' gain of Bader electrons overstates what the hole draws from the slab, most of all where its atom is bonded to the surface. A bond here is a distance within about 0.4 Å of the sum of two covalent radii.", "scale": "The calculation gives only differences, so each functional is made to match one measured line of each element, which no shift depends on: O 1s at 539.9 eV in H2O gas (as given by Ozaki et al., 2016); C 1s at 290.84 eV in CH4 gas (as given by Wang and Chong, 2025); Al 2p3/2 at 72.7 eV from the Fermi level in aluminium (as given by Preobrajenski et al., 2021), with HSE06 made to match r²SCAN on AlCl3 gas instead. ", "known_errors": "Our lab check was on OH, water and small molecules on oxides, half of them on TiO₂. r²SCAN missed 14 measured shifts between two lines of one element in one sample by 0.30 eV on average, or 11% of their mean size (HSE06 by 0.31 eV and PBEsol by 0.29 eV), and by 1.1 at most, and had the right sign in 14 of the 14 of 0.2 eV or more. It missed 4 distances between lines of unlike elements by 0.34 eV on average, or 0.16% (HSE06 by 0.26 eV and PBEsol by 0.53 eV), and by 0.5 at most. That met our own marks. The scale of Al is set in a metallic crystal, and carries over to other materials less well. On such scales r²SCAN's binding energies of gases were off from measurements by -0.1 to +0.1 eV for Sn, -1.2 to -0.3 eV for Ti, -1.1 to -0.3 eV for Cr, +0.3 to +0.4 eV for Fe and +0.2 to +0.9 eV for Co (at most 0.3%), and no other element was tested. A distance between such a line and another element's has that error too, and shifts between like compounds should be surer. On the molecules by which we chose the PAW files, r²SCAN's shifts differed on average from those of all-electron PySCF, whose whole core relaxes, by 0.03 eV for O (2%; 8 molecules; 0.05 eV in the final-state part alone), 0.05 eV for C (1%; 10 molecules; 0.03 eV in the final-state part alone) and 0.15 eV for Al (6%; 6 molecules; 0.09 eV in the final-state part alone). In tests on a few insulators and semiconductors, a line moved by 0.03 eV on average and 0.16 at most with the holes twice as far apart, at the same coverage (21 holes, in PBEsol); by 0.03 eV on average and 0.10 at most with a thicker slab (9 holes, in PBEsol); by 0.01 eV on average and 0.08 at most with a finer k-mesh (15 holes, in PBEsol); by 0.03 eV on average and 0.13 at most with a cutoff of 600 eV and exact projectors (9 holes, in r²SCAN). Between our thin slabs of one compound, the distance of the substrate's own lines from each other varies by up to about 0.4 eV (0.7 in SrTiO₃). No shift of a surface species from a free molecule was checked against measurements, and such a one also has the error of the face's vacuum level. The lines are for this coverage, and include the field of the species in the other cells. In three PBEsol tests outside metals, a quarter of the coverage moved a line by 0.14 to 0.37 eV, or 14 to 27% of the species' change to the vacuum level. A line also depends on its structure: bonds 0.02 Å shorter moved one molecule's Hf 4f by 0.22 eV.", "substrate": {"about": "Its own lines are of a hole on one atom near the clean slab's middle, which is only 5 Å under its outermost atoms, moved by their initial-state shifts to the mean of that element's atoms there.", "binding_energy_eV": {"Al 2p3/2": {"r²SCAN": 79.2, "HSE06": 79.16, "PBEsol": 78.93}, "O 1s": {"r²SCAN": 536.03, "HSE06": 535.99, "PBEsol": 536.04}}, "standard_deviation_of_those_atoms'_levels_in_r²SCAN_eV": {"Al": 0.38, "O": 0.44}, "electronic_permittivity_in_the_slab's_middle_in_r²SCAN": 2.8, "change_of_the_vacuum_level_from_the_clean_face's_in_r²SCAN_eV": -0.57}, "lines": [{"line": "O 1s", "atom": "O1", "which_is": "O in AcOH, bonded to C, and to Al of the surface", "atoms_like_it_with_itself": 1, "bond_lengths_ang": {"C": [1.25], "surface Al": [1.9]}, "height_over_the_clean_face's_outermost_heavy_atom_ang": 0.0, "binding_energy_eV": {"r²SCAN": 538.15, "HSE06": 538.16, "PBEsol": 538.13}, "shifts": [{"from": "the substrate's own line", "eV": {"r²SCAN": 2.12, "HSE06": 2.17, "PBEsol": 2.09}, "initial-state_part_in_r²SCAN_eV": 1.43, "final-state_part_in_r²SCAN_eV": 0.69}, {"from": "free AcOH's O bonded to C", "eV": {"r²SCAN": -0.04, "HSE06": -0.04, "PBEsol": -0.13}, "initial-state_part_in_r²SCAN_eV": 1.06, "final-state_part_in_r²SCAN_eV": -1.1}], "in_r²SCAN": {"bader_charge_without_and_with_the_hole_e": [-1.33, -0.76], "species'_gain_of_bader_electrons_with_the_hole": 0.12, "correction_for_the_hole's_images_already_included_eV": 3.07}}, {"line": "C 1s", "atom": "C2", "which_is": "C in AcOH, bonded to 2 O and C", "atoms_like_it_with_itself": 1, "bond_lengths_ang": {"O": [1.25, 1.29], "C": [1.49]}, "height_over_the_clean_face's_outermost_heavy_atom_ang": 1.0, "rerun": "So r²SCAN and HSE06 were run again from r²SCAN's own ground state, which stops sooner, with less of that transfer, and those are the values here. Where a transfer is real, the first value may be the better one. PBEsol's correction for the images takes the new dipole too. At first r²SCAN gave 294.70 eV.", "doubt": "Its energy was slow to settle, probably as electrons drifted into a level that the hole pulls down. So every functional's value may include some or all of that transfer, and a measured line may be split, or lie higher. ", "binding_energy_eV": {"r²SCAN": 295.17, "HSE06": 295.46, "PBEsol": 294.91}, "shifts": [{"from": "free AcOH's C bonded to 2 O and C", "eV": {"r²SCAN": -0.09, "HSE06": -0.02, "PBEsol": -0.26}, "initial-state_part_in_r²SCAN_eV": 1.22, "final-state_part_in_r²SCAN_eV": -1.31}], "in_r²SCAN": {"bader_charge_without_and_with_the_hole_e": [1.62, 0.51], "species'_gain_of_bader_electrons_with_the_hole": 0.22, "correction_for_the_hole's_images_already_included_eV": 3.1}}, {"line": "O 1s", "atom": "O3", "which_is": "O in AcOH, bonded to H and C", "atoms_like_it_with_itself": 1, "bond_lengths_ang": {"H": [1.05], "C": [1.29]}, "hydrogen_bonds": ["donated to O, 1.50 Å from the H"], "height_over_the_clean_face's_outermost_heavy_atom_ang": 1.3, "binding_energy_eV": {"r²SCAN": 539.12, "HSE06": 539.15, "PBEsol": 539.05}, "shifts": [{"from": "the substrate's own line", "eV": {"r²SCAN": 3.09, "HSE06": 3.16, "PBEsol": 3.0}, "initial-state_part_in_r²SCAN_eV": 2.34, "final-state_part_in_r²SCAN_eV": 0.75}, {"from": "free AcOH's O bonded to H and C", "eV": {"r²SCAN": -1.01, "HSE06": -0.99, "PBEsol": -1.09}, "initial-state_part_in_r²SCAN_eV": 0.35, "final-state_part_in_r²SCAN_eV": -1.36}], "in_r²SCAN": {"bader_charge_without_and_with_the_hole_e": [-1.23, -0.72], "species'_gain_of_bader_electrons_with_the_hole": 0.14, "correction_for_the_hole's_images_already_included_eV": 3.14}}, {"line": "C 1s", "atom": "C4", "which_is": "C in AcOH, bonded to 3 H and C", "atoms_like_it_with_itself": 1, "bond_lengths_ang": {"H": [1.09, 1.09, 1.09], "C": [1.49]}, "height_over_the_clean_face's_outermost_heavy_atom_ang": 1.9, "binding_energy_eV": {"r²SCAN": 291.22, "HSE06": 291.29, "PBEsol": 291.12}, "shifts": [{"from": "free AcOH's C bonded to 3 H and C", "eV": {"r²SCAN": -0.36, "HSE06": -0.32, "PBEsol": -0.45}, "initial-state_part_in_r²SCAN_eV": 0.48, "final-state_part_in_r²SCAN_eV": -0.84}], "in_r²SCAN": {"bader_charge_without_and_with_the_hole_e": [0.01, -1.12], "species'_gain_of_bader_electrons_with_the_hole": 0.09, "correction_for_the_hole's_images_already_included_eV": 3.28}}, {"line": "Al 2p3/2", "atom": "Al5", "which_is": "surface Al bonded to 5 O, and to O of the species", "atoms_like_it_with_itself": 1, "bond_lengths_ang": {"O": [1.81, 1.88, 1.89, 1.96, 2.21], "species O": [1.9]}, "height_over_the_clean_face's_outermost_heavy_atom_ang": -1.9, "binding_energy_eV": {"r²SCAN": 79.9, "HSE06": 79.87, "PBEsol": 79.6}, "shifts": [{"from": "the substrate's own line", "eV": {"r²SCAN": 0.7, "HSE06": 0.72, "PBEsol": 0.67}, "initial-state_part_in_r²SCAN_eV": 0.53, "final-state_part_in_r²SCAN_eV": 0.17}], "in_r²SCAN": {"bader_charge_without_and_with_the_hole_e": [2.53, 2.98], "correction_for_the_hole's_images_already_included_eV": 2.76}}], "agreement_of_the_functionals": {"shifts_whose_sign_they_agree_on": 5, "shifts_whose_sign_they_disagree_on": 0, "other_shifts_within_0.1_eV_of_zero_in_one_or_more": 2, "their_mean_span": "0.12 eV, or 12% of the shifts' mean size"}, "clean_face's_top_atoms'_binding_energies_in_r²SCAN_eV": ["O bonded to H and 2 Al, 1.3 Å deep: 537.32", "O bonded to H and 2 Al, 2.4 Å deep: 537.54", "Al bonded to 5 O, 1.4 Å deep: 79.40", "Al bonded to 5 O, 3.2 Å deep: 79.84", "O bonded to H and Al, 0.0 Å deep: 536.31", "O bonded to H and Al, 0.5 Å deep: 537.19", "O bonded to H and 3 Al, 2.9 Å deep: 537.35", "Al bonded to 6 O, 2.8 Å deep: 79.67", "O bonded to 3 Al, 2.8 Å deep: 535.97", "O bonded to 3 Al, 2.8 Å deep: 536.76", "Al bonded to 4 O, 3.0 Å deep: 79.31", "O bonded to 2 Al, 2.5 Å deep: 535.84"], "structure": {"about": "In Å, with z along the outward normal. The atoms with lines are numbered, and the rest of the species and the slab's nearest atoms follow.", "cell_ang": [[10.363, 0.0, 0.0], [-0.074, 10.699, 0.0], [0.0, 0.0, 25.0]], "atoms": ["O1 0.00 0.00 0.00", "C2 0.72 0.14 1.01", "O3 1.71 -0.62 1.32", "C4 0.43 1.25 1.96", "Al5 0.42 0.22 -1.84", "H 0.53 2.19 1.42", "H 1.09 1.23 2.82", "H -0.61 1.17 2.28", "H 2.01 -1.41 0.70", "O 2.69 -2.61 0.10", "O 1.49 -1.24 -1.94", "O -1.14 -0.71 -2.36", "O 1.78 1.42 -1.32", "O -0.67 1.74 -2.39", "H 3.64 -2.43 0.17", "O 1.46 0.58 -3.76", "H 1.50 2.28 -0.95", "Al 1.97 -2.87 -1.49", "Al -2.00 0.73 -2.94", "O 1.27 4.07 -0.41", "H 1.95 4.32 0.22", "Al 2.46 -0.99 -3.47", "Al 2.80 1.63 -2.84", "Al -1.14 -2.04 -3.51", "Al -0.09 3.07 -3.37", "O 0.42 -3.81 -1.00", "O 0.50 -2.29 -4.07", "O 3.75 0.10 -2.74", "H -0.44 -3.47 -0.75"]}, "run_times": ["the ground state of a slab in VASP, in PBEsol and then r²SCAN and then HSE06, with its answer to a field (119 atoms): 724 s on 16 vCPUs (AMD EPYC).", "a core hole of a slab in VASP, in PBEsol and then r²SCAN and then HSE06, 5 runs (119 atoms): 348 to 789 s each on 16 vCPUs (AMD EPYC, Intel Xeon).", "a core hole of a slab in VASP, in r²SCAN and then HSE06 (119 atoms): 735 s on 16 vCPUs (AMD EPYC)."]}